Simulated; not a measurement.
{"formula": "Ba4Sr5Zn2", "space_group": "P2/m", "property": "plasma frequency and Fermi velocity", "method": {"name": "r²SCAN", "program": "The DFT code and BoltzTraP2 26.3.1", "known_error": "In our tests on 28 metals, its plasma frequencies missed the measured ones by 13% in the median and were mostly too high, most of all in the magnets Fe and FeSn, at 1.7 and 2.6 times the measured."}, "notes": ["BoltzTraP2 interpolated the bands from 759 irreducible k-points. The sums over the Fermi surface are at 300 K, without spin–orbit coupling. The plasma frequency is Drude's, unscreened. All electrons are taken to have one mean free path λ, which isn't calculated. Correlations that make electrons heavier are left out.", "These are the figures of the magnetic order that is given, and can change much with that order.", "The remaining notes are on the crystal's structure and ground state.", "r²SCAN can give a metal moments that are too large, or that the real one lacks, and can choose the wrong order."], "caution": "The crystal's structure or ground state is in some doubt; see the notes after the results.", "structure": {"cell": {"a": 10.316, "b": 4.306, "c": 13.088, "beta": 99.74}, "sites": [["Ba", "2m", 0.3237, 0, 0.1854], ["Ba", "2m", 0.3305, 0, 0.5739], ["Sr", "1b", 0, 0.5, 0], ["Sr", "2n", 0.0425, 0.5, 0.3387], ["Sr", "2n", 0.3317, 0.5, 0.8784], ["Zn", "2n", 0.405, 0.5, 0.3906]], "relaxed_in": "r²SCAN", "starting_structure": "a calculated one from the Alexandria database"}, "values": {"plasma_frequency_eV": 1.26, "rms_fermi_velocity_1e5_m_per_s": 2.24, "resistivity_times_mean_free_path_1e-16_ohm_m2": 75.3, "lowest_plasma_frequency_eV": 0.81, "highest_plasma_frequency_eV": 1.55, "resistivity_times_mean_free_path_along_best_axis_1e-16_ohm_m2": 52.8, "resistivity_times_mean_free_path_along_worst_axis_1e-16_ohm_m2": 156, "spin_polarisation_of_current_percent": -17}, "ground_state": {"method": "r²SCAN", "program": "dft", "energy_above_hull_meV_per_atom": 59, "magnetic_order": "ferromagnetic", "kind_of_order_is_decided_in_this_method": false}, "notes_on_the_results": {"notes": ["The plasma frequency is 1.55 eV along b, 1.29 at 17° from [10−1] and 0.81 at 4° from [101], with a root mean square of 1.26.", "The resistivity times λ is 52.8 × 10⁻¹⁶ Ω m² along b, 69.0 at 17° from [10−1] and 156 at 3° from [101], with a harmonic mean of 75.3.", "The mean plasma frequency is 0.81 eV for the majority spin and 0.96 eV for the minority spin, which add in squares. In these sums the two spins have 0.29 and 0.34 states per eV and atom, with root-mean-square velocities of 2.13 and 2.33 × 10⁵ m/s. With one relaxation time, the current's spin polarisation is 17%, in favour of the minority spin.", "The remaining notes are on the crystal's structure and ground state.", "The magnetic order is undecided, since a rougher run with opposed spins, which are slight within the atomic spheres, ended near or below parallel spins and wasn't followed up.", "A distortion to a lower symmetry shifts atoms by up to 0.07 Å, which is averaged out in the structure that is given."]}, "run_times": {"this_property": ["r²SCAN single point with band energies, 7 runs (11 atoms, 160 k-points, spin-polarised): from 2.3 min (bands at 320 k-points) to 4.6 min (bands at 759 k-points) on 16 vCPUs (AMD EPYC), summing to 23 min.", "BoltzTraP2, band interpolation and Boltzmann transport, 4 runs (11 atoms, 20 bands): from 3 s (44 irreducible k-points) to 6 s (759 irreducible k-points) on 4 vCPUs (AMD EPYC), summing to 17 s.", "Together these used 6.0 vCPU-hours."]}}